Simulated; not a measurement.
{"property": "hyperfine couplings of a paramagnetic defect, as ESR and ENDOR would see them", "host": "rutile TiO₂", "formula": "TiO2", "defect": "Pd on a site of Ti", "symbol": "Pd_Ti", "charge": 1, "spin_S": "1/2", "method": "Every coupling is calculated by DFT, and not measured, in the plane-wave PAW program VASP 6.6.1 (a patched build), with the tensors as in Szász, Hornos, Marsman and Gali (Phys. Rev. B 88, 075202). Each is under its method's name: the screened hybrid HSE06; DD-PBE0, an unscreened hybrid with a share of 1/ε∞ = 0.143 of exact exchange (with ε∞ from r²SCAN in our DFT code); the meta-GGA r²SCAN; or the GGA PBEsol. With less exact exchange a trapped carrier tends to spread further. The cell has 144 sites, on r²SCAN's lattice from our DFT code, with the Γ point alone, a cutoff of 400 eV and the PAW files O, Pd_sv_GW and Ti_sv. The starting structure and the spin came from an earlier search over sites, shapes and spins, in r²SCAN and HSE06 in our DFT code. HSE06 relaxed it at that spin, aiming at forces under 0.05 eV/Å. Each method was then made self-consistent at that one structure and spin, from HSE06's orbitals. The contact term includes VASP's perturbative term for the core's polarisation at O, Pd and Ti, which VASP finds with a GGA's potential in every method. No quadrupole coupling is given for Pd, as the field gradient there depends too much on the PAW file or on spin–orbit coupling. The calculation is scalar-relativistic, with no spin–orbit coupling, and so has no g shift and no orbital term. It has no vibrations either. Nuclear spins, moments and abundances are from EasySpin's table, after Stone (IAEA INDC(NDS)-0658 and 0650).", "lab_check": "For transition-metal guests' own nuclei, the method missed its check against 28 measured couplings: HSE06's median error in a coupling's size was 39%, with 8 within 30%. DD-PBE0's was 39%, r²SCAN's 51% and PBEsol's 48%. Even the 16 d³ and d⁵ ions of V to Fe, which have little orbital moment, were all too small in size in HSE06, by 30 to 57%. The 5 d⁷ and d⁸ ions of Co, Ni and Cu, whose orbital term is left out, were all too large, by 15 to 216%. For nuclei other than transition-metal guests' own, the method passed its check against 73 measured couplings of 45 centres: HSE06's median error in a coupling's size was 7%, with 65 within 30%. DD-PBE0's was 7%, r²SCAN's 10% and PBEsol's 19%. HSE06's median error in 16 measured quadrupole couplings' sizes was 8%, and 58 of 71 centres had the point group of their source's model. Signs weren't checked, and many of the measured values were read from abstracts or from others' tables. Another 8 measured centres have no finished calculation.", "known_error": "In tests in HSE06 on a few centres, the largest coupling of the atom with the most spin changed by up to 7% in a cell twice as large (5 centres, in SiC, AlN, Si₃N₄ and HfO₂), by up to 3% with a higher cutoff and finer grids (9 centres), and by under 1% when relaxed further (10). In the first two of those tests, weaker couplings changed by up to 11% and 6%. All of those were at the Γ point. For five more centres in smaller cells of InGaZnO₄, In₂O₃ and ZnO, three of them at a mean-value point, the higher cutoff and finer grids changed none by over 4%. In narrower gaps the spin reaches further, and the errors are larger: for Se⁺ in Si, in PBEsol, 512 sites on a mesh changed the nearest Si's coupling by about 20%, and a weaker one by over a factor of two. Each PAW file was tested on a few small radicals or free ions, against all-electron X2C in PySCF in the same functional, with the coupling's operator by our own code. Each isotope below has VASP's error in a for the worst test with s-like spin, and for the worst with pure p or d spin, whose a comes from polarisation alone, where there was such a test. Those errors are percentages of the all-electron HSE06 value, and a positive one lies on the side away from zero. With p or d spin, much of r²SCAN's and PBEsol's difference from HSE06 in a is this error in the core's treatment, so b and the atoms' spins compare the functionals more fairly. The field gradients weren't tested in that way. Quadrupole couplings of B, Zn, Ga, Ge and In may be somewhat off. Searching 47 defects again, with three times the random moves, found a state that was over 0.1 eV lower at 5 of their 154 stable charges (3%), all in oxides.", "definitions": "Couplings are for H = S·A·I, with the state's whole spin S, and include the sign of the isotope's magnetic moment. The isotropic part a is the contact term. The axial part b is half of the dipolar principal value of largest size, so an axial tensor has a + 2b along its axis and a − b across it. At g = 2, 28.0 MHz splits a line by 1 mT. Vzz is the electric field gradient's principal value of largest size, and η is |Vxx − Vyy|/|Vzz|. In the methods other than HSE06, b and Vzz are from the principal values whose axes lie nearest to HSE06's. An atom's spin is the net spin, in electrons, of all the space that is nearer to it than to any other atom, so a vacancy's is shared among its neighbours. The parts by angular momentum are those within its PAW sphere, which misses much of a diffuse orbital and can take in some of a neighbour's. Places are in Å from the defect's middle. They and the axes are in the Cartesian frame of the primitive cell below. A small v is a vacancy.", "notes": ["The search met a lower state, at this charge or another, in which the host had rearranged further or another defect had formed. That state wasn't taken as a start.", "Spin lies in the d shell of Pd. Except in high-spin d⁵ and octahedral d³, the missing orbital term can change its couplings by up to a factor of three, or even their sign."], "structure_in_HSE06": {"in_words": "One Pd lies on a 6-fold site of Ti, with 6 O at 1.94 to 1.98 Å.", "atoms_as_element_x_y_z_spin": ["Pd 0.00 0.00 0.00 0.08", "O 0.90 -0.89 -1.46 0.83", "O -0.89 0.90 1.50 0.00", "O -1.40 -1.39 0.00 0.00", "O 1.39 1.40 0.01 0.00", "O -0.90 0.90 -1.51 0.00", "O 0.91 -0.90 1.51 0.00"]}, "spin_on_all_atoms_by_element": {"HSE06": {"O": 0.97, "Pd": 0.08, "Ti": -0.05}, "DD-PBE0": {"O": 0.94, "Pd": 0.12, "Ti": -0.06}, "r²SCAN": {"O": 0.95, "Pd": 0.13, "Ti": -0.08}, "PBEsol": {"O": 0.95, "Pd": 0.13, "Ti": -0.08}}, "isotopes": {"¹⁰⁵Pd": {"I": "5/2", "γ/2π_MHz/T": -1.959, "Q_barn": 0.66, "natural_abundance_percent": 22.33, "tests_on_radicals": {"with pure d spin": {"all_electron_a_in_HSE06_MHz": 134, "VASP's_error_percent": {"HSE06": 2, "r²SCAN": 11, "PBEsol": 0}}}}, "¹⁷O": {"I": "5/2", "γ/2π_MHz/T": -5.774, "Q_barn": -0.0256, "natural_abundance_percent": 0.038, "tests_on_radicals": {"with s-like spin": {"all_electron_a_in_HSE06_MHz": -275, "VASP's_error_percent": {"HSE06": 3, "r²SCAN": 15, "PBEsol": 6}}, "with pure p spin": {"all_electron_a_in_HSE06_MHz": -58.8, "VASP's_error_percent": {"HSE06": 5, "r²SCAN": 69, "PBEsol": 19}}, "VASP's_error_in_b_in_HSE06_percent": 2}}, "⁴⁷Ti": {"I": "5/2", "γ/2π_MHz/T": -2.404, "Q_barn": 0.302, "natural_abundance_percent": 7.44, "tests_on_radicals": {"with pure d spin": {"all_electron_a_in_HSE06_MHz": 54.8, "VASP's_error_percent": {"HSE06": 21, "r²SCAN": -7}}, "with s-like spin": {"all_electron_a_in_HSE06_MHz": -40.1, "VASP's_error_percent": {"HSE06": -18, "r²SCAN": 28, "PBEsol": -20}}, "VASP's_error_in_b_in_HSE06_percent": 6}}}, "about_the_shells": "No symmetry was imposed on the runs. The approximate point group has those of the crystal's operations that keep the nearby atoms within 0.07 Å (0.2 Å in a flexible network, if its bonds match), and the main spins and their couplings within 15%, in HSE06 or on a mesh if one was run. Spins and tensors are averaged over it, since the supercell and its k-point often have less symmetry than the defect. Where they split like nuclei by more than that, the group found is too low. A shell is the nuclei of one element that lie about as far from the defect's middle and whose principal values match within about 5% of the largest, by symmetry or by chance. Its values are their mean, and its place, neighbours and axis are those of one of them. Only the defect's own atoms, those with the most spin and the most strongly coupled are given, and none that lies nearly as close to the defect's image in the next cell. The values are for one frozen structure, whose spin can be gathered on fewer atoms than ESR finds. A real centre that hops or tunnels between like distortions shows their average, and one on another of the host's sites may differ.", "approximate_point_group": "C1", "shells": [{"nucleus": "¹⁰⁵Pd", "count": 1, "role": "the defect's own", "place_Å": "0.00 0.00 0.00", "from_the_nearest_atom_with_the_most_spin_Å": 1.94, "neighbours": "6 O at 1.94 to 1.98 Å", "spin_on_each_atom": {"HSE06": 0.077, "DD-PBE0": 0.117, "r²SCAN": 0.127, "PBEsol": 0.129}, "spin_in_its_sphere_in_HSE06": {"s": -0.001, "p": -0.003, "d": 0.079}, "isotropic_a_MHz": {"HSE06": 21.4, "DD-PBE0": 20.8, "r²SCAN": 18.5, "PBEsol": 14.3}, "core's_part_of_a_in_HSE06_MHz": 3.44, "axial_b_MHz": {"HSE06": 5.64, "DD-PBE0": 8.12, "r²SCAN": 8.25, "PBEsol": 8.74}, "principal_values_in_HSE06_MHz": [32.7, 17.0, 14.6], "axis_of_b_in_HSE06": "0.51 -0.52 0.69"}, {"nucleus": "¹⁷O", "count": 1, "role": "the one with the most spin in HSE06", "place_Å": "0.90 -0.89 -1.46", "neighbours": "1 Pd at 1.94 Å and 2 Ti at 2.16 to 2.19 Å", "spin_on_each_atom": {"HSE06": 0.831, "DD-PBE0": 0.709, "r²SCAN": 0.629, "PBEsol": 0.441}, "spin_in_its_sphere_in_HSE06": {"s": 0.013, "p": 0.682}, "isotropic_a_MHz": {"HSE06": -54.0, "DD-PBE0": -38.0, "r²SCAN": -75.4, "PBEsol": -15.9}, "core's_part_of_a_in_HSE06_MHz": 110, "axial_b_MHz": {"HSE06": -123, "DD-PBE0": -106, "r²SCAN": -94.6, "PBEsol": -64.6}, "principal_values_in_HSE06_MHz": [-301, 74.8, 63.9], "axis_of_b_in_HSE06": "0.71 0.70 0.01", "quadrupole_coupling_eQVzz/h_MHz": {"HSE06": -10.9, "DD-PBE0": -8.08, "r²SCAN": -6.14, "PBEsol": -1.66}, "η_in_HSE06": 0.84}, {"nucleus": "¹⁷O", "count": 2, "place_Å": "1.40 1.37 -2.93", "from_the_nearest_atom_with_the_most_spin_Å": 2.74, "neighbours": "3 Ti at 1.92 to 2.03 Å", "spin_on_each_atom": {"HSE06": 0.027, "DD-PBE0": 0.033, "r²SCAN": 0.035, "PBEsol": 0.034}, "spin_in_its_sphere_in_HSE06": {"s": 0.001, "p": 0.025}, "isotropic_a_MHz": {"HSE06": -5.79, "DD-PBE0": -4.83, "r²SCAN": -6.6, "PBEsol": -3.05}, "core's_part_of_a_in_HSE06_MHz": 4.09, "axial_b_MHz": {"HSE06": -5.0, "DD-PBE0": -5.74, "r²SCAN": -5.93, "PBEsol": -5.44}, "principal_values_in_HSE06_MHz": [-15.8, -0.93, -0.66], "axis_of_b_in_HSE06": "-0.11 0.88 -0.46", "quadrupole_coupling_eQVzz/h_MHz": {"HSE06": 1.89, "DD-PBE0": 1.61, "r²SCAN": 1.44, "PBEsol": 1.02}, "η_in_HSE06": 0.81}, {"nucleus": "¹⁷O", "count": 1, "place_Å": "-0.89 0.90 1.50", "from_the_nearest_atom_with_the_most_spin_Å": 3.89, "neighbours": "2 Ti at 1.93 to 1.97 Å and 1 Pd at 1.96 Å", "spin_on_each_atom": {"HSE06": 0.002, "DD-PBE0": 0.027, "r²SCAN": 0.044, "PBEsol": 0.063}, "spin_in_its_sphere_in_HSE06": {"p": 0.001}, "isotropic_a_MHz": {"HSE06": 2.62, "DD-PBE0": 1.0, "r²SCAN": -2.87, "PBEsol": -0.65}, "core's_part_of_a_in_HSE06_MHz": 0.36, "axial_b_MHz": {"HSE06": -4.48, "DD-PBE0": -7.73, "r²SCAN": -9.98, "PBEsol": -11.5}, "principal_values_in_HSE06_MHz": [10.9, -6.35, 3.25], "quadrupole_coupling_eQVzz/h_MHz": {"HSE06": -7.15, "DD-PBE0": -6.47, "r²SCAN": -5.97, "PBEsol": -5.17}, "η_in_HSE06": 0.42}, {"nucleus": "¹⁷O", "count": 2, "place_Å": "1.40 -3.17 -2.94", "from_the_nearest_atom_with_the_most_spin_Å": 2.76, "neighbours": "3 Ti at 1.92 to 2.05 Å", "spin_on_each_atom": {"HSE06": 0.018, "DD-PBE0": 0.024, "r²SCAN": 0.027, "PBEsol": 0.028}, "spin_in_its_sphere_in_HSE06": {"p": 0.017}, "isotropic_a_MHz": {"HSE06": -2.9, "DD-PBE0": -2.49, "r²SCAN": -4.04, "PBEsol": -1.69}, "core's_part_of_a_in_HSE06_MHz": 2.81, "axial_b_MHz": {"HSE06": -3.51, "DD-PBE0": -4.38, "r²SCAN": -4.72, "PBEsol": -4.66}, "principal_values_in_HSE06_MHz": [-9.92, 0.66, 0.57], "axis_of_b_in_HSE06": "-0.43 0.79 0.43", "quadrupole_coupling_eQVzz/h_MHz": {"HSE06": 1.56, "DD-PBE0": 1.33, "r²SCAN": 1.19, "PBEsol": 0.98}, "η_in_HSE06": 0.77}, {"nucleus": "⁴⁷Ti", "count": 1, "place_Å": "-0.09 0.13 -3.09", "from_the_nearest_atom_with_the_most_spin_Å": 2.16, "neighbours": "6 O at 1.80 to 2.16 Å", "spin_on_each_atom": {"HSE06": -0.015, "DD-PBE0": -0.015, "r²SCAN": -0.015, "PBEsol": -0.011}, "spin_in_its_sphere_in_HSE06": {"s": -0.001, "p": -0.003, "d": -0.013}, "isotropic_a_MHz": {"HSE06": 2.67, "DD-PBE0": 2.21, "r²SCAN": 3.09, "PBEsol": 1.57}, "core's_part_of_a_in_HSE06_MHz": -0.69, "axial_b_MHz": {"HSE06": -0.17, "DD-PBE0": -0.15, "r²SCAN": -0.17, "PBEsol": -0.09}, "principal_values_in_HSE06_MHz": [2.96, 2.72, 2.34], "axis_of_b_in_HSE06": "-0.42 0.40 0.81", "quadrupole_coupling_eQVzz/h_MHz": {"HSE06": -23.2, "DD-PBE0": -23.1, "r²SCAN": -23.0, "PBEsol": -23.3}, "η_in_HSE06": 0.9}, {"nucleus": "⁴⁷Ti", "count": 1, "place_Å": "2.43 -2.46 -1.48", "from_the_nearest_atom_with_the_most_spin_Å": 2.19, "neighbours": "6 O at 1.82 to 2.19 Å", "spin_on_each_atom": {"HSE06": -0.016, "DD-PBE0": -0.016, "r²SCAN": -0.017, "PBEsol": -0.013}, "spin_in_its_sphere_in_HSE06": {"s": -0.001, "p": -0.002, "d": -0.015}, "isotropic_a_MHz": {"HSE06": 2.2, "DD-PBE0": 1.78, "r²SCAN": 2.59, "PBEsol": 1.27}, "core's_part_of_a_in_HSE06_MHz": -0.77, "axial_b_MHz": {"HSE06": -0.11, "DD-PBE0": -0.1, "r²SCAN": -0.13, "PBEsol": -0.08}, "principal_values_in_HSE06_MHz": [2.35, 2.26, 1.99], "axis_of_b_in_HSE06": "0.01 -0.04 1.00", "quadrupole_coupling_eQVzz/h_MHz": {"HSE06": -19.8, "DD-PBE0": -17.8, "r²SCAN": -17.4, "PBEsol": -13.4}, "η_in_HSE06": 0.83}, {"nucleus": "⁴⁷Ti", "count": 1, "place_Å": "-2.23 -2.31 -4.48", "from_the_nearest_atom_with_the_most_spin_Å": 4.57, "neighbours": "6 O at 1.89 to 2.04 Å", "spin_on_each_atom": {"HSE06": 0.0, "DD-PBE0": -0.001, "r²SCAN": -0.001, "PBEsol": -0.002}, "isotropic_a_MHz": {"HSE06": -0.37, "DD-PBE0": -0.37, "r²SCAN": -0.28, "PBEsol": -0.13}, "core's_part_of_a_in_HSE06_MHz": -0.03, "axial_b_MHz": {"HSE06": -0.14, "DD-PBE0": -0.14, "r²SCAN": -0.12, "PBEsol": -0.08}, "principal_values_in_HSE06_MHz": [-0.64, -0.23, -0.23], "axis_of_b_in_HSE06": "0.50 0.52 0.69", "quadrupole_coupling_eQVzz/h_MHz": {"HSE06": -16.6, "DD-PBE0": -15.9, "r²SCAN": -15.9, "PBEsol": -14.3}, "η_in_HSE06": 0.13}], "agreement_between_methods": {"about": "Each is against HSE06. The overlap is 1 − Σ|s − s′|/Σ(|s| + |s′|) over all atoms, and is 1 where their spins are the same. The counts and the mean are over the shells above that have a principal value of 5 MHz or more in HSE06, and the mean is of the changes' sizes, in the principal value whose axis lies nearest to that of HSE06's largest.", "DD-PBE0": {"overlap_of_the_atoms'_spins": 0.88, "shells_with_the_same_sign_of_a": "5 of 5", "same_strongest_shell": true, "mean_change_in_the_largest_principal_value_percent": 11}, "r²SCAN": {"overlap_of_the_atoms'_spins": 0.8, "shells_with_the_same_sign_of_a": "4 of 5", "same_strongest_shell": true, "mean_change_in_the_largest_principal_value_percent": 16}, "PBEsol": {"overlap_of_the_atoms'_spins": 0.62, "shells_with_the_same_sign_of_a": "4 of 5", "same_strongest_shell": true, "mean_change_in_the_largest_principal_value_percent": 18}}, "host_crystal": {"space_group": "P4_2/mnm", "primitive_cell_Å": ["0.0000 0.0000 2.9532", "4.5962 0.0000 0.0000", "0.0000 4.5962 0.0000"], "supercell_matrix": [[3, 0, 2], [-3, 2, 0], [-3, 0, 2]], "nearest_image_Å": 12.8}, "run_times": ["a rough start in PBEsol or PBEsol+U, an HSE06 relaxation, and the couplings in HSE06 and then in the three other methods, in VASP (144 atoms): 7,244 s on 16 vCPUs (AMD EPYC)."]}